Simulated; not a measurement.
{"formula": "Y2IrGa", "space_group": "P4/mmm", "property": "optical response and colour of a metal", "method": {"name": "r²SCAN", "program": "dft", "known_error": "In our tests on 21 metals, its reflectance near 633 nm missed the measured one by 4 percentage points in the median, but by 19 to 28 in copper, TiN and AuAl₂, and in an earlier test by 38 in VN."}, "notes": ["The spectrum is that of independent particles, without local fields or spin–orbit coupling. The free electrons' damping isn't calculated, but taken as 0.1 eV. The transitions between bands are smeared by 0.1 eV, and their lifetimes, which would smooth peaks and dips, are left out.", "A reflectance is a flat surface's at normal incidence, and the colour is that of its mirror reflection in daylight. They and ε are means over polarisations. The film is free-standing and has that mean ε, and the sunlight is AM1.5G. The sphere is far smaller than the wavelength, and a value for a range is a mean over photon energy.", "The lowest plasmon is taken as the first energy at which ε₁ rises through zero with an ε₂ under 2, or under 5 if that zero is sharp. The strongest peak of energy loss can lie far higher. Over 8 eV ε₁ often grazes zero, so the plasmon can be many eV wide, and another zero could have counted. Its energy hasn't been tested against measurement."], "structure": {"cell": {"a": 4.894, "c": 3.534}, "sites": [["Y", "2e", 0, 0.5, 0.5], ["Ir", "1a", 0, 0, 0], ["Ga", "1c", 0.5, 0.5, 0]], "relaxed_in": "r²SCAN", "starting_structure": "a calculated one from the Alexandria database"}, "values": {"unscreened_plasma_energy_of_free_electrons_eV": 4.83, "polarisation_of_plasmon_and_onset": "none, as they are those of the mean ε", "lowest_plasmon_eV": 12.53, "interband_onset_eV": null, "reflectance_percent": {"450 nm": 47, "550 nm": 47, "633 nm": 47, "650 nm": 48}, "permittivity_at_633_nm": {"ε1": 2.0, "ε2": 14}, "interband_ε2": {"0.5 eV": 39, "0.75 eV": 45, "1 eV": 29, "1.25 eV": 19, "1.5 eV": 18, "2 eV": 14, "3 eV": 14, "5 eV": 8.5}, "colour_CIELAB": {"L*": 74, "a*": 0, "b*": 0, "C*": 0}, "sunlight_absorbed_by_an_opaque_piece_percent": 44, "daylight_through_a_10_nm_film_percent": 29, "width_of_hyperbolic_range_eV": 0.0, "absorption_of_a_small_sphere_in_water_um2_per_um3": {"400 to 700 nm": 15, "700 to 1350 nm": 7.1}, "mean_interband_ε2_from_800_to_2500_nm": 30}, "ground_state": {"method": "r²SCAN", "program": "dft", "energy_above_hull_meV_per_atom": 108, "magnetic_order": "none"}, "notes_on_the_results": {"notes": ["The free electrons' plasma energy is 4.83 eV (4.8 across c and 4.9 along c). The mean ε₁ first rises through zero at 1.81 eV, but with an ε₂ of 15 that is too damped to count as a plasmon. The lowest zero that is sharp, or has little loss, is the plasmon at 12.53 eV.", "Up to 8 eV, the mean ε₂ of the transitions between bands has a local peak of 45 at 0.8 eV. It is already over 1 at 0.3 eV, the lowest energy that is looked at, so no onset is given. A clear window, in which it stays under 1 just above the plasmon, is looked for only where the plasmon lies under 5 eV.", "At 633 nm, by axis, ε is −0.85 + 14i across c and 7.8 + 14i along c. Depending on the polarisation, it reflects 49% across c and 42% along c, a contrast of 7 points.", "The absorption of a small sphere of it in water has no strong, clear peak between 0.5 and 5 eV, but rises to 61 μm² per μm³ by 5 eV. The sphere's plasmon needs ε₁ near −3.5 and a small ε₂.", "From 1.55 eV to 2.04 eV, ε₁ is negative for one polarisation and positive for another, and that is the widest of several such stretches. But to count as hyperbolic it has to be larger in size than ε₂ in both, and no such range is 0.05 eV wide. Within that stretch it comes nearest at 1.68 eV, where ε is −4.6 + 17i across c and 3.3 + 12i along c.", "The remaining notes are on the crystal's structure and ground state.", "Another structure of this formula, one from Alexandria in space group P2_1/m, lies 72 meV per atom below the crystal."]}, "run_times": {"this_property": ["r²SCAN single point with independent-particle optics (4 atoms, 686 k-points, 67 bands, k·p interpolation between the k-points): 71 s on 4 vCPUs (Intel Xeon)."]}}